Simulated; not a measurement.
{"material": "amorphous In₇₉Ge₂₁ oxide", "family": "amorphous oxide semiconductors", "design": {"base": "In", "second": "Ge", "second_percent": 21, "third": null, "third_percent": 0, "fourth": null, "fourth_percent": 0}, "nominal_atomic_percent": {"Ge": 8.06, "In": 30.33, "O": 61.61}, "method": "One cell of this glass, which learned potentials quenched from the melt and DFT then relaxed. One cell's values scatter about the glass's. Springs kept the hot anions from pairing. So fast a quench leaves more disorder than a real glass has, and the composition may really crystallise or unmix. VASP then calculated the cells in r²SCAN+rVV10 at one k-point, without spin. A cell counts as relaxed if no force is over 0.15 eV/Å. A learned potential proposes how the ions follow a strain or a field, and directions in which it slides are pinned. That can leave one cell's modulus a fifth too high. The moduli are Voigt's averages, an upper bound. Neighbours are counted within 1.32 times the cation's usual distance to its three nearest anions, and their means are over the cations. The mean bond length averages each kind of bond's median. The formation energy is from the elements' crystals and molecules, whose runs had their own cutoff and k-meshes, with no correction. The electrons' responses are plain r²SCAN's. ε∞ is from our DFT code, by perturbation theory on a 3×3×3 mesh, with the cells as VASP had relaxed them. The ions' part of κ is VASP's, with Born charges from a finite field at one k-point. The spectrum is VASP's, of independent electrons on a 3×3×3 mesh, with the empty bands raised by HSE06's shift. Tauc's line is fitted where α is 30,000 to 200,000 per cm, and no gap is given where it ends well below the cells' lowest transitions. The index is at 633 nm, from our DFT code's ε∞, with that spectrum's dispersion.", "check_against_measurements": {"summary": "Against measurements on dense films and bulk glasses of oxides and oxynitrides, this method's mean error, and its root-mean-square error in a change, were: density 1% low and 5% (45 cases); Young's modulus 18% low and 21% (29 cases); index 1% high and 3% (34 cases); dielectric constant κ 3% low and 37% (76 cases); Tauc gap 13% low and 23% (31 cases, and 1 with no value). Over amorphous materials of all sorts, they were 1% high and 2% for 50 bond lengths, and 1% high and 13% for 53 coordination numbers. No formation energy or thermal conductivity was compared. Those cases had ε∞ from VASP's finite field at one k-point, so the index and κ with our DFT code's ε∞ haven't been compared with measurements.", "properties": {"density": {"bar": "met", "least_change_taken_as_resolved": "12%"}, "Young's modulus": {"bar": "missed, with an error in a change of 21% (23% among films), against a bar of 11% and 64% for predicting no change", "least_change_taken_as_resolved": "26%"}, "refractive index": {"bar": "missed, with an error in a change of 4.1% among films, against a bar of 3.5% and 19% for predicting no change", "least_change_taken_as_resolved": "7%"}, "dielectric constant κ": {"bar": "missed, with an error in a change of 37% (45% among films), against a bar of 15% and 90% for predicting no change", "least_change_taken_as_resolved": "57%"}, "mean bond length": {"bar": "missed, with an error in a change of 2.7% among films, against a bar of 2% and 22% for predicting no change", "least_change_taken_as_resolved": "4%"}, "mean coordination number": {"bar": "missed, with an error in a change of 13% (15% among films), against a bar of 10% and 69% for predicting no change", "least_change_taken_as_resolved": "17%"}}}, "atoms_in_the_cell": {"Ge": 8, "In": 30, "O": 61}, "density_g_per_cm3": 6.416, "youngs_modulus_gpa": 95.304, "mean_coordination": 5.395, "mean_bond_length_angstrom": 2.091, "formation_energy_ev_per_atom": -1.785, "static_dielectric_constant": 14.644, "refractive_index": 2.121, "bulk_modulus_gpa": 99.4, "shear_modulus_gpa": 35.556, "electronic_dielectric_constant": 4.244, "hse06_gap_between_levels_at_gamma_ev": 2.32, "failures": [], "structure_from_the_learned_potential": {"cubic_cell_side_angstrom": 10.932, "positions_angstrom": {"Ge": [[9.564, 1.681, 2.619], [2.104, 5.205, 8.879], [0.865, 0.056, 1.211], [3.412, 1.137, 5.29], [5.235, 1.671, 7.861], [6.458, 7.048, 5.501], [5.044, 8.831, 1.368], [9.864, 4.641, 7.209]], "In": [[7.224, 9.861, 6.593], [4.526, 9.188, 4.641], [10.371, 5.885, 1.65], [9.934, 2.949, 10.182], [9.474, 7.13, 4.675], [6.966, 8.264, 9.907], [1.61, 8.826, 3.269], [1.913, 7.723, 0.233], [7.099, 6.575, 2.457], [1.327, 7.041, 6.168], [1.444, 9.76, 8.016], [3.338, 10.912, 10.316], [4.044, 7.713, 8.045], [9.18, 9.5, 1.627], [4.003, 4.427, 6.078], [1.166, 1.991, 7.639], [7.266, 3.791, 0.813], [4.503, 3.301, 2.62], [0.868, 3.646, 4.503], [6.523, 0.777, 10.914], [10.684, 10.731, 4.984], [6.722, 5.182, 8.278], [8.407, 4.014, 4.302], [1.878, 3.273, 0.764], [4.686, 5.541, 0.058], [9.401, 10.525, 9.314], [10.063, 7.021, 9.078], [8.501, 1.898, 6.755], [2.888, 5.904, 3.346], [6.488, 0.889, 3.575]], "O": [[10.754, 3.316, 6.446], [3.854, 3.637, 0.675], [3.439, 5.589, 7.788], [6.072, 1.929, 1.751], [2.797, 8.879, 9.544], [4.92, 1.261, 9.563], [1.02, 0.269, 6.496], [6.628, 8.053, 1.066], [7.662, 5.888, 4.417], [2.228, 1.158, 0.836], [2.155, 3.834, 2.834], [2.113, 9.592, 1.309], [8.038, 6.746, 8.931], [10.655, 1.562, 1.236], [10.58, 1.861, 4.066], [8.646, 3.133, 2.397], [10.782, 7.269, 0.062], [2.994, 7.762, 4.305], [2.442, 2.587, 5.774], [5.035, 9.947, 2.67], [6.844, 1.051, 7.639], [0.076, 4.156, 0.528], [7.936, 7.996, 5.827], [9.023, 10.913, 6.149], [5.799, 7.532, 3.936], [6.169, 4.379, 10.032], [7.635, 9.635, 8.558], [5.839, 5.739, 6.492], [4.059, 0.724, 6.913], [1.318, 6.859, 2.272], [6.064, 10.542, 5.075], [8.214, 4.075, 6.889], [8.049, 2.228, 10.593], [0.188, 8.476, 4.939], [9.966, 1.551, 8.565], [7.988, 10.156, 0.046], [9.935, 4.698, 8.937], [10.495, 8.994, 8.393], [1.803, 0.58, 9.078], [4.475, 4.802, 4.114], [2.581, 8.51, 6.834], [7.638, 2.242, 4.842], [5.339, 7.002, 9.457], [10.163, 6.212, 6.497], [1.684, 3.516, 9.029], [5.162, 3.346, 7.438], [2.858, 10.604, 4.519], [8.398, 5.545, 1.141], [10.243, 5.084, 3.839], [1.996, 5.301, 5.304], [1.034, 6.458, 8.28], [10.661, 10.125, 0.149], [5.423, 8.34, 6.51], [2.597, 5.787, 10.465], [4.602, 1.887, 4.199], [0.153, 10.322, 2.839], [9.111, 7.739, 2.673], [8.496, 0.267, 2.783], [5.819, 4.979, 1.836], [5.124, 9.93, 10.882], [3.958, 7.427, 1.253]]}}, "structure_relaxed_by_dft": {"cubic_cell_side_angstrom": 10.898, "positions_angstrom": {"Ge": [[9.537, 1.667, 2.598], [2.091, 5.197, 8.857], [0.883, 0.067, 1.195], [3.375, 1.124, 5.279], [5.216, 1.658, 7.839], [6.444, 7.025, 5.488], [5.013, 8.797, 1.379], [9.829, 4.64, 7.182]], "In": [[7.21, 9.832, 6.584], [4.504, 9.16, 4.647], [10.33, 5.875, 1.654], [9.911, 2.946, 10.156], [9.453, 7.111, 4.666], [6.944, 8.231, 9.889], [1.613, 8.811, 3.263], [1.883, 7.704, 0.23], [7.076, 6.544, 2.455], [1.352, 7.031, 6.138], [1.437, 9.73, 7.988], [3.324, 10.878, 10.285], [4.04, 7.694, 8.031], [9.185, 9.445, 1.613], [3.992, 4.406, 6.049], [1.147, 1.987, 7.625], [7.239, 3.761, 0.812], [4.484, 3.272, 2.603], [0.874, 3.641, 4.481], [6.511, 0.751, 10.881], [10.664, 10.696, 4.968], [6.693, 5.147, 8.244], [8.39, 3.997, 4.292], [1.875, 3.279, 0.744], [4.675, 5.515, 0.055], [9.372, 10.508, 9.284], [10.022, 7.008, 9.041], [8.486, 1.9, 6.73], [2.914, 5.895, 3.307], [6.469, 0.878, 3.566]], "O": [[10.713, 3.309, 6.42], [3.855, 3.617, 0.649], [3.43, 5.571, 7.764], [6.054, 1.913, 1.743], [2.789, 8.848, 9.516], [4.901, 1.252, 9.543], [1.045, 0.276, 6.465], [6.598, 8.015, 1.075], [7.635, 5.868, 4.416], [2.255, 1.172, 0.86], [2.155, 3.827, 2.81], [2.13, 9.563, 1.303], [8.001, 6.728, 8.877], [10.625, 1.565, 1.203], [10.554, 1.858, 4.049], [8.615, 3.123, 2.386], [10.707, 7.282, 0.073], [2.986, 7.729, 4.302], [2.427, 2.589, 5.768], [5.007, 9.931, 2.67], [6.833, 1.051, 7.618], [0.075, 4.169, 0.528], [7.926, 7.98, 5.813], [9.004, 10.882, 6.126], [5.769, 7.514, 3.924], [6.161, 4.346, 10.0], [7.592, 9.617, 8.551], [5.8, 5.72, 6.472], [4.031, 0.701, 6.901], [1.303, 6.845, 2.271], [6.047, 10.504, 5.067], [8.176, 4.074, 6.859], [8.036, 2.19, 10.56], [0.195, 8.464, 4.922], [9.933, 1.562, 8.528], [7.977, 10.108, 0.062], [9.904, 4.694, 8.913], [10.449, 8.974, 8.347], [1.768, 0.585, 9.072], [4.48, 4.771, 4.093], [2.599, 8.507, 6.802], [7.587, 2.239, 4.834], [5.32, 6.964, 9.445], [10.147, 6.211, 6.478], [1.666, 3.504, 9.018], [5.142, 3.336, 7.417], [2.815, 10.567, 4.475], [8.367, 5.519, 1.125], [10.212, 5.068, 3.832], [2.003, 5.288, 5.275], [1.037, 6.469, 8.264], [10.656, 10.096, 0.124], [5.417, 8.318, 6.509], [2.576, 5.772, 10.45], [4.572, 1.865, 4.188], [0.152, 10.306, 2.814], [9.089, 7.697, 2.669], [8.469, 0.25, 2.767], [5.796, 4.96, 1.833], [5.108, 9.879, 10.842], [3.929, 7.38, 1.278]]}}, "run_times": ["r²SCAN response to a field in our DFT code, 4 runs (99 atoms): 28 to 30 s each on one H100."]}